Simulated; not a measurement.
{"formula": "Cs2AgYF6", "space_group": "Fm-3m", "property": "orbital make-up of the electronic states", "method": {"name": "r²SCAN, with Löwdin's projections of the states", "program": "our DFT code", "known_error": "In our tests on 61 crystals, our DFT code and VASP agreed within 0.05 eV on a centre and 1 point on a share nine times in ten, but another choice of orbitals often changes a share by 10 to 60% of itself, and typically moves a centre by 0.1 eV, or by 0.3 for an early metal's d and 0.7 for a metal's p."}, "notes": ["Our DFT code projects the states on free atoms' orbitals, made orthogonal by Löwdin's method, and our own script averages over energy, so counts and shares are approximate.", "A shell's centre is the mean energy of the middle 80% of its filled states, over all its element's atoms, and its marks are the means around their 10% and 90% points. Its count includes its share of the bonds, so a formally empty shell has one too.", "What a shell has below the lowest energy that is counted, as in the 2s bands of N, O and F, is left out, so its count can be short.", "Energies are from the valence-band top, and states are counted down to −12 eV, or −17 for Cs 5p. A shell may have gaps between its marks, so its centre is a mean and needn't be a level. Weight in a distant band can pull a mark far out, and the centre too.", "The shares of the highest filled and the lowest empty state are means over any states that are degenerate with them. Those within 0.3 eV can differ, since a flatter band nearby can outweigh that state.", "The empty d shell of Cs isn't projected on, so the other atoms' shares take in part of that weight.", "The d shell of Y is wide enough to take in part of the neighbours' states, so its weight in the filled states can be too high.", "These states are calculated without spin–orbit coupling, which would split Cs 5p.", "The remaining notes are on the crystal's structure and ground state.", "r²SCAN puts Cu's and Ag's filled d levels too high, so such a compound's gap is typically 1 to 2 eV too narrow, and can close."], "caution": "Some of these results are doubtful; see the notes after them.", "values": {"filled_shells": {"Cs 5p": {"electrons_per_atom": 5.9, "centre_eV": -7.08, "lower_mark_eV": -7.3, "upper_mark_eV": -6.2}, "Ag 4d": {"electrons_per_atom": 10.0, "centre_eV": -0.66, "lower_mark_eV": -2.4, "upper_mark_eV": -0.1}, "Y 4d": {"electrons_per_atom": 1.0, "centre_eV": -4.18, "lower_mark_eV": -6.2, "upper_mark_eV": -3.2}, "F 2p": {"electrons_per_atom": 5.7, "centre_eV": -3.51, "lower_mark_eV": -4.5, "upper_mark_eV": -2.9}}, "shares_within_0.3_eV_of_the_valence_band_top_percent": {"Ag 4d": 83, "F 2p": 15, "Y 4d": 1, "the rest": 2}, "shares_within_0.3_eV_of_the_conduction_band_bottom_percent": {"F 2p": 4, "the rest": 96}, "shares_of_the_highest_filled_state_percent": {"Ag 4d": 80, "F 2p": 19, "the rest": 1}, "shares_of_the_lowest_empty_state_percent": {"F 2p": 3, "the rest": 97}}, "structure": {"cell": {"a": 9.222}, "sites": [["Cs", "8c", 0.25, 0.25, 0.25], ["Ag", "4a", 0, 0, 0], ["Y", "4b", 0.5, 0.5, 0.5], ["F", "24e", 0.2651, 0, 0]], "relaxed_in": "r²SCAN", "starting_structure": "a calculated one from the Materials Project"}, "ground_state": {"method": "r²SCAN", "program": "our DFT code", "energy_above_hull_meV_per_atom": 3, "magnetic_order": "none"}, "notes_on_the_results": {"notes": ["The highest energy at which Cs 5p holds most of the states is −6.78 eV, and the next band begins 1.90 eV above that.", "The rest of the states lies in shells that aren't named, such as most elements' outer s, or in no orbital, as between the atoms. At the conduction-band bottom it is so large that the named shells are a poor description. Most metals' empty p shells aren't projected on, so their neighbours' counts and shares take in part of that weight."]}, "run_times": {"this_property": ["Our DFT code, r²SCAN single point with density of states (10 atoms, 5×5×5 k-mesh, 11×11×11 k-mesh for the density of states): 7 s on 16 vCPUs (Intel Xeon)."]}}